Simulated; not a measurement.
{"formula": "NiAl2O4", "space_group": "Imma", "property": "magnetic ordering temperature, exchange couplings and magnons", "method": {"name": "r²SCAN+U (U = 2.4 eV on Ni) fit to collinear orders' energies, with a classical Monte Carlo", "program": "The DFT code and UppASD 6.0.2", "known_error": "On oxides and fluorides with a U it was mostly too low, and came within a quarter of the measured ordering temperature for 7 of 9 in our first test but only 1 of 11 in a second, where it gave 0.1 to 2 times the measured one, and it was far too high for a ferromagnetic iodide."}, "notes": ["The couplings are from the energies of collinear orders, with the relaxed crystal held. 15 runs were made, in cells of up to 56 atoms. The k-meshes have 16 to 36 points.", "The Curie–Weiss temperature is much rougher than an ordering temperature, and can have the wrong sign where couplings compete.", "A coupling's neighbours are the number of such pairs that an atom of its first site has, on average.", "With the same couplings, quantum spins S would have mean-field and Curie–Weiss temperatures (S + 1)/S times as large as these classical ones.", "With a U the couplings and magnons may still be too strong. Classical spins order too low, which can hide that in the temperature.", "The remaining notes are on the crystal's structure and ground state.", "In our tests on oxides of divalent Mn or Ni, the gap in r²SCAN with a U was mostly too narrow, by up to 1.8 eV.", "r²SCAN+U can choose the wrong magnetic order, or give one to a crystal that really has none."], "caution": "Some of these results are doubtful; see the notes after them.", "structure": {"cell": {"a": 5.689, "b": 5.861, "c": 7.936}, "sites": [["Ni", "4e", 0, 0.25, 0.6344], ["Al", "4a", 0, 0, 0], ["Al", "4c", 0.25, 0.25, 0.25], ["O", "8h", 0, 0.0358, 0.2382], ["O", "8i", 0.2214, 0.25, 0.0096]], "relaxed_in": "r²SCAN+U (U = 2.4 eV on Ni)", "starting_structure": "a calculated one from the Materials Project"}, "values": {"neel_temperature_K": 7.9, "mean_field_temperature_K": 20, "curie_weiss_temperature_K": -37, "model_keeps_the_order": true, "magnon_bandwidth_meV": 6.1, "fastest_magnon_speed_km_per_s": 2.2, "mean_spins_with_what_they_induce_μB": {"Ni": 2.0}, "chief_couplings": [{"pair": "Ni–Ni", "distance_Å": 3.38, "neighbours": 2, "spins": "opposed", "J_meV": -2.74}, {"pair": "Ni–Ni", "distance_Å": 3.62, "neighbours": 2, "spins": "parallel", "J_meV": -0.04}, {"pair": "Ni–Ni", "distance_Å": 5.69, "neighbours": 2, "spins": "parallel", "J_meV": -0.97}, {"pair": "Ni–Ni", "distance_Å": 5.69, "neighbours": 8, "spins": "opposed", "J_meV": -0.23}, {"pair": "Ni–Ni", "distance_Å": 5.86, "neighbours": 2, "spins": "parallel", "J_meV": -0.08}, {"pair": "Ni–Ni", "distance_Å": 6.5, "neighbours": 2, "spins": "parallel", "J_meV": -0.02}]}, "ground_state": {"method": "r²SCAN+U", "program": "dft", "energy_above_hull_meV_per_atom": 60, "magnetic_order": "antiferromagnetic"}, "notes_on_the_results": {"notes": ["They are fitted to E = −Σ J e·e over pairs of unit vectors, so a positive J favours parallel spins. There are 7 couplings, out to 6.7 Å, which take in those of longer bonds. Of the couplings, 1 is too small to tell from none, and taken as none. The fit misses the energies by 0.02 meV per spin, where those energies span 7.4 meV per spin.", "All of one atom's couplings add up to: Ni +5.12 meV. In such a sum each counts as positive where it favours this order. In the model, parallel spins lie 7.3 meV per spin above this order, with the structure held.", "Cooled in UppASD, the model ends in a spiral or canted state, under 0.01 meV per spin below this order. That gain is only 0.2% of the cooled state's energy. In that state the Ni–Ni pairs at 3.38 Å that are opposed in this order have a mean cosine of −0.95, and the Ni–Ni pairs at 5.69 Å that are parallel in this order have a mean cosine of +0.81. That is so near to this order that it counts as the same.", "Couplings that oppose this order cancel 30% of those that favour it. The Monte Carlo's figure is sensitive to errors in that share.", "The magnons are from linear spin-wave theory without anisotropy. The long waves' speed in the slowest direction couldn't be settled.", "The remaining notes are on the crystal's structure and ground state.", "The crystal's relaxation began in space group Fd-3m with 14 atoms in the primitive cell, and didn't keep that symmetry.", "The crystal lies 60 meV per atom above another structure of this formula, one from OQMD in space group P4_122."]}, "run_times": {"this_property": ["r²SCAN+U single point, 3 runs (28 atoms, 36 k-points, spin-polarised): 19 to 26 s each on 4 vCPUs (AMD EPYC), summing to 67 s.", "r²SCAN+U single point, 12 runs (spin-polarised): from 11 s (28 atoms, 36 k-points) to 96 s (56 atoms, 16 k-points) on 16 vCPUs, summing to 7.7 min.", "UppASD, classical Heisenberg Monte Carlo temperature scan with the model's ground state and spin waves (4 spins and 36 couplings per cell, supercells of some thousands of spins): 34 s on 16 vCPUs (AMD EPYC).", "Together these used 2.3 vCPU-hours."]}}